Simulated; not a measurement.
{"formula": "SnTaSe2", "space_group": "C2", "property": "optical response and colour of a metal", "method": {"name": "r²SCAN", "program": "dft", "known_error": "In our tests on 21 metals, its reflectance near 633 nm missed the measured one by 4 percentage points in the median, but by 19 to 28 in copper, TiN and AuAl₂, and in an earlier test by 38 in VN."}, "notes": ["The spectrum is that of independent particles, without local fields or spin–orbit coupling. The free electrons' damping isn't calculated, but taken as 0.1 eV. The transitions between bands are smeared by 0.1 eV, and their lifetimes, which would smooth peaks and dips, are left out.", "A reflectance is a flat surface's at normal incidence, and the colour is that of its mirror reflection in daylight. They and ε are means over polarisations. The film is free-standing and has that mean ε, and the sunlight is AM1.5G. The sphere is far smaller than the wavelength, and a value for a range is a mean over photon energy.", "The lowest plasmon is taken as the first energy at which ε₁ rises through zero with an ε₂ under 2, or under 5 if that zero is sharp. The strongest peak of energy loss can lie far higher. Over 8 eV ε₁ often grazes zero, so the plasmon can be many eV wide, and another zero could have counted. Its energy hasn't been tested against measurement."], "caution": "The crystal's structure or ground state is in some doubt; see the notes after the results.", "structure": {"cell": {"a": 18.352, "b": 3.425, "c": 6.156, "beta": 97.59}, "sites": [["Sn", "2a", 0, 0, 0], ["Sn", "2b", 0, 0.2267, 0.5], ["Ta", "4c", 0.2489, 0.2489, 0.2034], ["Se", "4c", 0.1509, 0.7502, 0.0468], ["Se", "4c", 0.1697, 0.2488, 0.5471]], "relaxed_in": "r²SCAN", "starting_structure": "a calculated one from the Alexandria database"}, "values": {"unscreened_plasma_energy_of_free_electrons_eV": 3.69, "least_unscreened_plasma_energy_over_polarisations_eV": 2.47, "polarisation_of_plasmon_and_onset": "in the direction in which the crystal conducts best", "lowest_plasmon_eV": 19.03, "interband_onset_eV": null, "reflectance_percent": {"450 nm": 37, "550 nm": 44, "633 nm": 43, "650 nm": 45}, "permittivity_at_633_nm": {"ε1": 0.92, "ε2": 10}, "interband_ε2": {"0.5 eV": 53, "0.75 eV": 43, "1 eV": 25, "1.25 eV": 17, "1.5 eV": 14, "2 eV": 10, "3 eV": 8.4, "5 eV": 9.0}, "colour_CIELAB": {"L*": 72, "a*": -3, "b*": 7, "C*": 7}, "sunlight_absorbed_by_an_opaque_piece_percent": 47, "daylight_through_a_10_nm_film_percent": 40, "width_of_hyperbolic_range_eV": 0.0, "absorption_of_a_small_sphere_in_water_um2_per_um3": {"400 to 700 nm": 21, "700 to 1350 nm": 7.3}, "mean_interband_ε2_from_800_to_2500_nm": 29}, "ground_state": {"method": "r²SCAN", "program": "dft", "energy_above_hull_meV_per_atom": 101, "magnetic_order": "none"}, "notes_on_the_results": {"notes": ["The free electrons' plasma energy is 3.69 eV (4.3 along b, 4.0 perpendicular to the ab plane and 2.5 along a). The plasmon is given for light polarised in the direction in which the crystal conducts best. That polarisation's ε₁ first rises through zero at 2.96 eV, but with an ε₂ of 6.4 that is too damped to count as a plasmon. The lowest zero that is sharp, or has little loss, is the plasmon at 19.03 eV.", "Up to 8 eV, the mean ε₂ of the transitions between bands has a local peak of 9.7 at 5.4 eV. For light polarised in the direction in which the crystal conducts best, the ε₂ of the transitions between bands is already over 1 at 0.3 eV, the lowest energy that is looked at, so no onset is given. A clear window, in which it stays under 1 just above the plasmon, is looked for only where the plasmon lies under 5 eV.", "At 633 nm, by axis, ε is −4.7 + 11i along b, 0.33 + 7.6i nearly perpendicular to the ab plane and 7.1 + 12i at 3° from a. Depending on the polarisation, the reflectance runs from 36 to 55%, a contrast of 19 points.", "The absorption of a small sphere of it in water has no strong, clear peak between 0.5 and 5 eV, but rises to 47 μm² per μm³ by 5 eV. The sphere's plasmon needs ε₁ near −3.5 and a small ε₂.", "From 0.68 eV to 2.95 eV, ε₁ is negative for one polarisation and positive for another, and that is the widest of several such stretches. But to count as hyperbolic it has to be larger in size than ε₂ in both, and no such range is 0.05 eV wide. Within that stretch it comes nearest at 1.44 eV, where ε is −11 + 12i along c and 7.9 + 12i perpendicular to the bc plane.", "The remaining notes are on the crystal's structure and ground state.", "The crystal's relaxation moved far from the starting structure.", "Another structure of this formula, one built by analogy with a form of PbTaSe₂, in space group P-6m2, lies 73 meV per atom below the crystal."]}, "run_times": {"this_property": ["r²SCAN single point with independent-particle optics (8 atoms, 360 k-points, 180-point k-mesh for the optics, 124 bands, k·p interpolation between the k-points): 4.3 min on 4 vCPUs (Intel Xeon)."]}}